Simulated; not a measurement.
{"formula": "TiO2", "space_group": "P4_2/mnm", "property": "a structure, formation energy and energy above competing phases from up to four learned potentials", "method": {"name": "a look by learned potentials, starting from the crystal as relaxed in r²SCAN", "program": "UPET 0.3.1; MACE 0.3.16; ASE 3.30", "run_in": "the learned potential PET-MAD", "as_run": ["Learned potentials relaxed the crystal again, with its symmetry kept, so the structure and all values here come from their relaxations and not from DFT's. They give no moments and no gap. This is PET-MAD's structure."], "in_general": "Up to four learned potentials, and not DFT, relax the crystal, its elements and its likeliest competing phases: PET-MAD 1.6 and PET-OMATPES, which learned r²SCAN, and PET-OMat and MACE-MPA-0, which learned PBE. The first that suits it gives the values. None has dispersion or tells magnetic orders apart. For nine in ten dense, nonmagnetic crystals, volume was within 1% of r²SCAN's, and energy above competing phases within 25 meV per atom. ASE relaxes each structure, and our own scripts compare their energies. A gas is taken as a solid, with a fixed correction to r²SCAN's gas in the potentials that learned that functional."}, "notes": ["potential | learned from | space group | volume (Å³ per atom) | formation energy (eV per atom) | height above the lowest mixture (meV per atom) | height above the formula's lowest other listed structure (meV per atom)", "Fixed settings of the potentials' relaxations of a crystal and its competing phases, unless a run says otherwise: BFGS moves the atoms and the cell together, in steps of up to 0.15 Å, until the forces are under 0.003 eV/Å or ten energies in a row lie within 0.04 meV per atom. It stops after 300 steps, or fewer in a cell of over 20 atoms, and has then settled only if its energy moved by under 2 meV per atom in the last fifth of those steps."], "values": {"volume_in_a_learned_potential_at_its_own_relaxed_structure_in_Å³_per_atom": 10.4, "formation_energy_in_a_learned_potential_at_its_own_relaxed_structures_in_eV_per_atom": -3.324, "energy_above_competing_phases_in_a_learned_potential_at_its_own_relaxed_structures_in_meV_per_atom": 16}, "structure": {"cell": {"a": 4.597, "c": 2.953}, "sites": [["Ti", "2a", 0, 0, 0], ["O", "4f", 0.3046, 0.3046, 0]], "relaxed_in": "r²SCAN", "starting_structure": "a measured one from the Crystallography Open Database"}, "notes_on_the_results": {"notes": ["Learned potentials relaxed the crystal again, with its symmetry kept, so the structure and all values here come from their relaxations and not from DFT's. They give no moments and no gap. This is PET-MAD's structure.", "Relaxed TiO₂: space group P4_2/mnm, 6 atoms in the primitive cell, 10.40 Å³ per atom, 4.25 g/cm³", "{\"group\": \"P4_2/mnm\", \"cell\": {\"a\": 4.598, \"c\": 2.951}, \"sites\": [[\"Ti\", \"2a\", 0, 0, 0], [\"O\", \"4f\", 0.3046, 0.3046, 0]]}", "Neighbours: Ti has 6 O (4 at 1.95 and 2 at 1.98 Å) [TiO₆ octahedron, angles 81 to 99°]. O has 3 Ti (2 at 1.95 and 1 at 1.98 Å). The shortest Ti–Ti distance is 2.95 Å.", "PET-MAD | r²SCAN | P4_2/mnm | 10.40 | −3.324 | −130 | 16", "PET-OMATPES | r²SCAN | P4_2/mnm | 10.45 | −3.279 | −133 | 10", "PET-OMat | PBE | P4_2/mnm | 10.70 | −3.002 | −115 | 33", "MACE-MPA-0 | PBE | P4_2/mnm | 10.68 | −2.943 | −112 | 35", "Each potential's energies are on its own scale. It relaxed the elements too, and the listed phases that were likeliest to compete: 2 compounds of other formulas and 4 other structures of this formula. In PET-MAD the energy above these competing phases is 16 meV per atom, which is the height above the lowest other listed structure.", "In PET-MAD, PET-OMATPES and PET-OMat, the lowest mixture is 96% Ti₉O₁₇ (from the Materials Project, space group P-1) and 4% elemental O (based on a solid in space group C2/m), by atoms. In MACE-MPA-0, it is 96% Ti₉O₁₇ (from the Materials Project, space group P-1) and 4% elemental O (based on a solid in space group Cmmm, relaxed from C2/m), by atoms. In PET-MAD and PET-OMATPES, the formula's lowest other listed structure is TiO₂ (from the Materials Project, space group I4_1/amd). In PET-OMat and MACE-MPA-0, it is TiO₂ (from the Materials Project, space group C2/m).", "Relaxing the crystal took 5 steps in PET-MAD, 6 steps in PET-OMATPES (from PET-MAD's result), 9 steps in PET-OMat and 9 steps in MACE-MPA-0."]}, "run_times": {"this_calculation": ["The learned potentials MACE-MPA-0, PET-MAD, PET-OMat and PET-OMATPES, relaxation in each, 10 runs: from 18 s (6 atoms) to 50 s (52 atoms) on 4 vCPUs (AMD EPYC), summing to 5.9 min."]}}